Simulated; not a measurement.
{"formula": "Ba2In2O5", "space_group": "P4/mmm", "property": "effective masses", "method": {"name": "r²SCAN without spin–orbit coupling or phonons, as the bare bands' conductivity masses, averaged over each edge's carriers at 300 K", "program": "The DFT code and BoltzTraP2 26.3.1"}, "notes": ["A carrier's mass is the harmonic mean over directions.", "The distance to the next band is the least at one k-point, among the states within 0.1 eV of the edge.", "Values are capped at 50 mₑ. A heavier mass is only rough, and the interpolation's noise can make it far too light.", "The remaining notes are on the crystal's structure and ground state.", "The gap of an oxide of Zn, Cd, In or tetravalent Sn in r²SCAN is often half the real one."], "caution": "Some of these results are doubtful; see the notes after them.", "structure": {"cell": {"a": 4.212, "c": 8.351}, "sites": [["Ba", "1a", 0, 0, 0], ["Ba", "1b", 0, 0, 0.5], ["In", "2h", 0.5, 0.5, 0.2465], ["O", "1c", 0.5, 0.5, 0], ["O", "4i", 0, 0.5, 0.2838]], "relaxed_in": "r²SCAN", "starting_structure": "a calculated one from the Open Quantum Materials Database"}, "values": {"electron_mass_mₑ": 0.23, "electron_masses_by_direction_mₑ": {"in the ab plane": 0.2, "along c": 0.33}, "electron_density_of_states_mass_mₑ": 0.23, "effective_density_of_conduction_states_at_300_K_per_cm3": 2.7e+18, "conduction_bottom_at": "Γ", "distance_to_the_next_conduction_band_eV": 2.44, "hole_mass_mₑ": 0.9, "hole_masses_by_direction_mₑ": {"in the ab plane": 0.6, "along c": "over 50"}, "hole_density_of_states_mass_mₑ": 2.4, "effective_density_of_valence_states_at_300_K_per_cm3": 9.5e+19, "valence_top_at": "M", "distance_to_the_next_valence_band_eV": 0.02}, "ground_state": {"method": "r²SCAN", "program": "dft", "energy_above_hull_meV_per_atom": 44, "magnetic_order": "none"}, "notes_on_the_results": {"notes": ["Holes, whose edge lies at M: 0.60 mₑ in the ab plane and 3100 along c, with a harmonic mean of 0.90. Their density-of-states mass, with all bands and valleys, is 2.43 mₑ. At the edge's own wavevector, the next band lies 0.03 eV lower. Among the states within 0.1 eV of the edge, that vertical distance falls to about 0.02 eV.", "The gap of these bands, 0.72 eV, is well under HSE06's with spin–orbit coupling, 1.45, so a light band's mass is probably too light.", "The remaining notes are on the crystal's structure and ground state.", "Another structure of this formula, one from the Materials Project in space group Ima2, lies 43 meV per atom below the crystal."], "on_the_method": {"known_error": "These bands' gap is far from HSE06's, which our tests don't cover, and a light band's mass can then be off by a factor of two or more."}}, "run_times": {"this_property": ["r²SCAN single point with band energies, 4 runs (9 atoms, 144 k-points): from 7 s (bands at 1 k-point) to 15 s (bands at 51 k-points) on 4 vCPUs (AMD EPYC), summing to 50 s.", "r²SCAN single point with band energies, 3 runs (9 atoms, 144 k-points): from 8 s to 13 s (both of those: bands at 320 k-points) on 16 vCPUs (AMD EPYC), summing to 33 s.", "BoltzTraP2, band interpolation and Boltzmann transport (9 atoms, 5 bands, 346 irreducible k-points): 16 s on 4 vCPUs (AMD EPYC).", "Together these used 13 vCPU-minutes."]}}